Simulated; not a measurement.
{"title": "Mg dissolved in Os", "series": ["Guests in Os, on the host's site", "Mg in elemental metals, on the host's site"], "method": "Plane-wave PAW DFT in our DFT code, in a neutral periodic cell of the ideal crystal, of fixed size, at 0 K, with no zero-point energy or spin–orbit coupling. The learned potential PET-OMat-S 1.0 proposed starting structures, and gives none of the values. r²SCAN relaxed them with quicker settings: a 3×3×2 k-mesh, a smearing of 0.2 eV, coarser grids, larger cores for a host's late metals, and plane waves that fade out around 390 eV. r²SCAN's energies are single points at those structures, on a 6×6×5 mesh (interpolated from a coarser one) with that cutoff at 570 eV and a search for lower electronic and magnetic states, and are extrapolated from a smearing of 0.1 eV to none. PBEsol, RPBE and optB86b-vdW gave single points on the coarse mesh, with spin only where r²SCAN has moments and with those structures stretched to each one's own lattice, and take r²SCAN's correction for the mesh.", "definitions": "A solution energy is that of putting one guest atom in the crystal, and is positive where that costs energy. The guest comes from hexagonal close-packed Mg. A removed host atom joins the host. A relaxation volume is by how much the defect would swell the crystal at a fixed shape (which the bulk modulus also assumes), from the cell's pressure. The strain energy is roughly what that swelling would take off the solution energy, and hasn't been taken off. A route's highest saddle includes the making of any vacancy, and so is its activation energy in equilibrium, along its easiest direction. Routes and sites that aren't listed aren't compared, and may be lower.", "known_errors": "These solution energies haven't been checked against measurements. In metals, solutes' activation energies by vacancies were on average 6% off the measured ones, and their differences 74%. That misses our mark for the differences. In tests, a final mesh 1.6 times as dense moved 9 solution energies by 0.03 eV on average (0.9% of their size, and 0.06 eV at most). Cells of twice the size moved 15 solution energies by 0.05 eV on average (1.4% of their size, and 0.19 eV at most). VASP in our DFT code's place moved 9 solution energies by 0.01 eV on average (0.3% of their size, and 0.03 eV at most).", "host": {"name": "Os", "structure": "hexagonal close-packed", "space_group": "P6_3/mmc (194)", "r²SCAN lattice constants, Å": [2.738, 2.738, 4.318], "r²SCAN bulk modulus, GPa": 427, "supercell": "96 sites, at least 10.95 Å from their images"}, "sites": {"on the Os site": {"solution energy, eV": {"r²SCAN": 1.09, "PBEsol": 1.25, "RPBE": 1.11, "optB86b-vdW": 1.08}, "agreement": "r²SCAN, PBEsol, RPBE and optB86b-vdW put it from 1.08 to 1.25 eV, a spread of 16% of r²SCAN's value.", "in r²SCAN": {"guest's nearest atoms' distances, Å": {"Os": [2.72, 2.72, 2.72, 2.72, 2.72, 2.72, 2.77, 2.77, 2.77, 2.77, 2.77, 2.77]}, "guest's Bader charge, e": 1.62, "guest's Bader volume, Å³": 4.5, "guest's moment, μB": 0.0, "relaxation volume, Å³": 1.7, "those distances in the perfect crystal, Å": {"Os": [2.68, 2.68, 2.68, 2.68, 2.68, 2.68, 2.74, 2.74, 2.74, 2.74, 2.74, 2.74]}, "guest's distance from the site, Å": 0.0, "largest move of a host atom, Å": 0.05, "strain energy of the fixed cell, eV": 0.0, "atoms around the guest (x y z from it, Å)": "Os 1.38 -0.80 -2.20; Os 1.38 -0.80 2.20; Os 0.00 1.59 -2.20; Os -1.38 -0.80 -2.20; Os 0.00 1.59 2.20; Os -1.38 -0.80 2.20; Os 2.77 0.00 0.00; Os 1.39 2.40 0.00; Os 1.38 -2.40 0.00; Os -1.39 2.40 0.00; Os -1.38 -2.40 0.00; Os -2.77 0.00 0.00"}}}, "compared": {"each route's highest saddle over the guest on its lowest site, eV": {"by vacancies": {"r²SCAN": 6.1, "PBEsol": 6.33, "RPBE": 5.68, "optB86b-vdW": 6.03}}}, "run_times": ["r²SCAN relaxation of the perfect supercell, in our DFT code (96 atoms): 90 s on 16 vCPUs (AMD EPYC).", "r²SCAN single points at the full cutoff, on the fine mesh with a search for lower electronic states, and on the coarse mesh, in our DFT code (96 atoms): 1,762 s on 16 vCPUs (AMD EPYC).", "single points in PBEsol, RPBE, optB86b-vdW, in our DFT code (96 atoms): 238 s on 8 vCPUs (AMD EPYC).", "relaxations of a reference crystal or molecule in each functional, in our DFT code, 4 runs (2 atoms): 7 to 20 s each on 8 vCPUs (AMD EPYC, AMD EPYC 9755).", "a search for single sites' forms with the learned potential PET-OMat-S 1.0, which only proposes structures (96 atoms): 39 s on 4 vCPUs (Intel Xeon).", "r²SCAN relaxations of one site, in our DFT code (96 atoms): 149 s on 8 vCPUs (AMD EPYC 9755).", "r²SCAN single points at the full cutoff, on the fine mesh with a search for lower electronic states, and on the coarse mesh, in our DFT code (96 atoms): 40 s on one H100.", "single points in PBEsol, RPBE, optB86b-vdW, in our DFT code (96 atoms): 14 s on one H100."]}